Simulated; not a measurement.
{"formula": "Sc2O3", "space_group": "Pnma", "property": "vacancy", "of": {"defect": "O vacancy", "site": ["O", "4c", 0.3647, 0.25, 0.5646], "charge": 0}, "method": {"name": "r²SCAN supercell, relaxed in a fixed cell", "program": "dft", "known_error": "In 25 pure metals the vacancy's energy was 0.3 eV from the measured one on average and up to 1.1 eV off, and O's in twelve oxides 0.8 eV and up to 1.9; no alloy or metallic compound was checked, and of magnetic compounds only two oxides, whose O vacancies were 0.3 and 0.9 eV too high."}, "notes": ["It is in a supercell of 120 atoms that repeats every 10.7 Å.", "In the compound the chemical potential of O is at most its element's, and wherever it is lower, the vacancy costs less by as much.", "This functional tends to spread electrons that may really be localised, with a distortion and a deep level, and no starting structure was made to localise a single one.", "Only the neutral defect was calculated, though in a crystal with a gap a charged one may cost less.", "An element's sites are numbered in the order in which the structure lists them.", "The remaining notes are on the crystal's structure and ground state.", "The gap in r²SCAN is typically 20 to 30% too narrow, by our tests."], "caution": "Some of these results are doubtful; see the notes after them.", "structure": {"cell": {"a": 5.613, "b": 3.049, "c": 12.067}, "sites": [["Sc", "4c", 0.1781, 0.25, 0.1984], ["Sc", "4c", 0.2605, 0.25, 0.951], ["O", "4c", 0.026, 0.25, 0.3948], ["O", "4c", 0.1353, 0.25, 0.7797], ["O", "4c", 0.3647, 0.25, 0.5646]], "relaxed_in": "r²SCAN", "starting_structure": "a calculated one from the Materials Cloud three-dimensional crystals database, as copied in the data set Massive Atomic Diversity"}, "values": {"formation_energy_with_its_atom_put_in_its_element_eV": 5.94, "the_same_with_no_atom_moved_eV": 6.63, "element_as": "O₂ molecules", "change_of_net_moment_muB": 0.0}, "ground_state": {"method": "r²SCAN", "program": "dft", "energy_above_hull_meV_per_atom": 151, "magnetic_order": "none"}, "notes_on_the_results": {"notes": ["Of the sites that DFT relaxed, the cheapest is O3.", "Relaxing moves the nearest atoms: 5 Sc by 0.13 to 0.24 Å outwards; 1 O by 0.44 Å inwards. The distances that shorten by 0.4 Å or more, to under 3.6 Å, are 2 O–O from 3.76 to 3.25 Å.", "The crystal's gap in r²SCAN is 2.89 eV, and the vacancy leaves 2.0 electrons in the conduction band or near it. Electrons or holes crowd the band of so small a cell, and an estimate of that, 0.40 eV, has been taken off the energy. Even so, the vacancy's energy can lie 0.5 eV from a lone one's.", "A learned potential (PET-OMat) gave DFT its first guesses, and found no other low minimum by pushing the atoms around this vacancy. Also relaxed: O3 from the undistorted crystal, 0.12 eV higher, but 0.10 eV lower without our estimates for crowded bands (its largest move is O's 0.19 Å and its highest filled level lies about 3.1 eV above the valence band); O1, 0.35 eV higher, but 0.06 eV lower without our estimates for crowded bands (its largest move is Sc's 0.11 Å and its highest filled level lies about 2.7 eV above the valence band); O2 from the undistorted crystal, 0.60 eV higher (its largest move is O's 0.12 Å and its highest filled level lies about 2.6 eV above the valence band).", "The remaining notes are on the crystal's structure and ground state.", "The crystal lies 151 meV per atom above another structure of this formula, a measured one (COD 4501808) in space group Ia-3."]}, "run_times": {"this_property": ["The learned potential PET-OMat, relaxations of a supercell with a vacancy (119 atoms, 3 defect positions): 82 s on 16 vCPUs (Intel Xeon).", "r²SCAN relaxation in a fixed cell, 7 runs (6 k-points): from 41 s (119 atoms, 6 steps) to 2.9 min (119 atoms, spin-polarised, 6 steps) on 16 vCPUs (Intel Xeon), summing to 7.9 min.", "r²SCAN single point, 16 runs (119 atoms): from 29 s (6 k-points) to 2.3 min (6 k-points, spin-polarised) on 16 vCPUs, summing to 20 min.", "r²SCAN single point, 2 runs (20 atoms): 11 s (36 k-points) and 17 s (96 k-points) on 4 vCPUs (Intel Xeon).", "Together these used 7.9 vCPU-hours.", "Its runs, timed or not, include those on the perfect crystal, but not any shared ones behind its element's energy."]}}